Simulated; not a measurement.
{"series": "Core levels after adsorption of the monoaminosilanes on bare Mo(110)", "what_changes": "the amino group", "about": "These values are gathered from the members' own records, and the series may have further members that aren't given here. A pair of members is compared in the methods that have both. The methods disagree on it if two put it in opposite orders, each by more than any stated margin, and it's otherwise too close to tell if one is within that margin. Signs are counted likewise. A percentage is null where the mean size is within the margin. Agreement between methods doesn't show that they're right.", "quantities": [{"quantity": "Si 2p3/2 binding energy from the Fermi level, in eV", "methods_and_checks": ["Plane-wave PAW DFT in VASP 6.6.1, as the difference of total energies with and without a core hole, corrected on a surface for the hole's periodic images. Each functional takes the same structure, which r²SCAN+rVV10 in our DFT code relaxed, mostly from a learned potential's proposal. Each element's binding energies are tied to one measured line, so the functionals' agreement on their size shows little, and it's their changes between members that test them. The runs have a frozen core, and on our test molecules r²SCAN's 2p shifts of Al, Si, P and S were on average 6 to 7% larger than all-electron PySCF's, by up to 0.6 eV, and some metals' were off by as large a share or more. A small shift whose initial- and final-state parts nearly cancel can be off by a larger one. A member with unlike atoms of an element gives the sort that its note names. Unless the quantity names an element, that atom can be of another element from one member to the next, as the one that binds comes first. Outside metals each face has its own zero, its vacuum level, so a change of binding energy between faces includes that of their potentials, and spectra wouldn't show it as it stands. Members can differ in their site and coverage, and their own records have the known errors."], "members": [{"member": "SiH3(NMe2)", "note": "2p3/2 of Si in SiH3(NMe2), bonded to 3 H and N, and to 2 Mo of the surface; its sort is unchecked against measurements", "r²SCAN": 100.33, "RPBE": 100.35, "PBEsol": 100.34}, {"member": "SiH3(NEt2)", "note": "2p3/2 of Si in SiH3(NEt2), bonded to 3 H and N, and to 2 Mo of the surface; its sort is unchecked against measurements", "r²SCAN": 100.31, "RPBE": 100.33, "PBEsol": 100.32}, {"member": "SiH3(NiPr2)", "note": "2p3/2 of Si in SiH3(NiPr2), bonded to 3 H and N, and to 3 Mo of the surface; its sort is unchecked against measurements", "r²SCAN": 100.38, "RPBE": 100.39, "PBEsol": 100.39}, {"member": "SiH3(NSi2H6)", "note": "2p3/2 of Si in SiH3(NSi2H6), bonded to 3 H and N, and to 2 Mo of the surface; only 1 of the 3 such atoms; its own record has a doubt; its sort is unchecked against measurements", "r²SCAN": 100.46, "RPBE": 100.46, "PBEsol": 100.46}], "agreement": {"margin": 0.1, "all methods": {"on_each_member's_sign": {"agree": 4, "disagree": 0}, "on_each_pair's_order": {"agree": 2, "disagree": 0, "too_close_to_tell": 4}}, "RPBE against r²SCAN": {"on_each_member's_sign": {"agree": 4, "disagree": 0}, "on_each_pair's_order": {"agree": 2, "disagree": 0, "too_close_to_tell": 4}, "mean_difference": 0.0125, "mean_absolute_difference_as_percent_of_the_mean_size": 0.0, "mean_absolute_difference_in_changes_between_members_as_percent_of_their_mean_size": null}, "PBEsol against r²SCAN": {"on_each_member's_sign": {"agree": 4, "disagree": 0}, "on_each_pair's_order": {"agree": 2, "disagree": 0, "too_close_to_tell": 4}, "mean_difference": 0.0075, "mean_absolute_difference_as_percent_of_the_mean_size": 0.0, "mean_absolute_difference_in_changes_between_members_as_percent_of_their_mean_size": null}}}, {"quantity": "shift of the named atom's line from the free molecule's, in eV", "methods_and_checks": ["Plane-wave PAW DFT in VASP 6.6.1, as the difference of total energies with and without a core hole, corrected on a surface for the hole's periodic images. Each functional takes the same structure, which r²SCAN+rVV10 in our DFT code relaxed, mostly from a learned potential's proposal. Each element's binding energies are tied to one measured line, so the functionals' agreement on their size shows little, and it's their changes between members that test them. The runs have a frozen core, and on our test molecules r²SCAN's 2p shifts of Al, Si, P and S were on average 6 to 7% larger than all-electron PySCF's, by up to 0.6 eV, and some metals' were off by as large a share or more. A small shift whose initial- and final-state parts nearly cancel can be off by a larger one. A member with unlike atoms of an element gives the sort that its note names. Unless the quantity names an element, that atom can be of another element from one member to the next, as the one that binds comes first. Outside metals each face has its own zero, its vacuum level, so a change of binding energy between faces includes that of their potentials, and spectra wouldn't show it as it stands. Members can differ in their site and coverage, and their own records have the known errors."], "members": [{"member": "SiH3(NMe2)", "note": "2p3/2 of Si in SiH3(NMe2), bonded to 3 H and N, and to 2 Mo of the surface; counted from free SiH3(NMe2)'s Si bonded to 3 H and N; its sort is unchecked against measurements", "r²SCAN": -1.75, "RPBE": -1.87, "PBEsol": -1.6}, {"member": "SiH3(NEt2)", "note": "2p3/2 of Si in SiH3(NEt2), bonded to 3 H and N, and to 2 Mo of the surface; counted from free SiH3(NEt2)'s Si bonded to 3 H and N; its sort is unchecked against measurements", "r²SCAN": -1.6, "RPBE": -1.71, "PBEsol": -1.45}, {"member": "SiH3(NiPr2)", "note": "2p3/2 of Si in SiH3(NiPr2), bonded to 3 H and N, and to 3 Mo of the surface; counted from free SiH3(NiPr2)'s Si bonded to 3 H and N; its sort is unchecked against measurements", "r²SCAN": -1.4, "RPBE": -1.51, "PBEsol": -1.26}, {"member": "SiH3(NSi2H6)", "note": "2p3/2 of Si in SiH3(NSi2H6), bonded to 3 H and N, and to 2 Mo of the surface; only 1 of the 3 such atoms; counted from free SiH3(NSi2H6)'s Si bonded to 3 H and N; its own record has a doubt; its sort is unchecked against measurements", "r²SCAN": -2.07, "RPBE": -2.18, "PBEsol": -1.91}], "agreement": {"margin": 0.1, "all methods": {"on_each_member's_sign": {"agree": 4, "disagree": 0}, "on_each_pair's_order": {"agree": 6, "disagree": 0}}, "RPBE against r²SCAN": {"on_each_member's_sign": {"agree": 4, "disagree": 0}, "on_each_pair's_order": {"agree": 6, "disagree": 0}, "mean_difference": -0.113, "mean_absolute_difference_as_percent_of_the_mean_size": 6.6, "mean_absolute_difference_in_changes_between_members_as_percent_of_their_mean_size": 1.4}, "PBEsol against r²SCAN": {"on_each_member's_sign": {"agree": 4, "disagree": 0}, "on_each_pair's_order": {"agree": 6, "disagree": 0}, "mean_difference": 0.15, "mean_absolute_difference_as_percent_of_the_mean_size": 8.8, "mean_absolute_difference_in_changes_between_members_as_percent_of_their_mean_size": 2.8}}}, {"quantity": "N 1s binding energy from the Fermi level, in eV", "methods_and_checks": ["Plane-wave PAW DFT in VASP 6.6.1, as the difference of total energies with and without a core hole, corrected on a surface for the hole's periodic images. Each functional takes the same structure, which r²SCAN+rVV10 in our DFT code relaxed, mostly from a learned potential's proposal. Each element's binding energies are tied to one measured line, so the functionals' agreement on their size shows little, and it's their changes between members that test them. The runs have a frozen core, and on our test molecules r²SCAN's 2p shifts of Al, Si, P and S were on average 6 to 7% larger than all-electron PySCF's, by up to 0.6 eV, and some metals' were off by as large a share or more. A small shift whose initial- and final-state parts nearly cancel can be off by a larger one. A member with unlike atoms of an element gives the sort that its note names. Unless the quantity names an element, that atom can be of another element from one member to the next, as the one that binds comes first. Outside metals each face has its own zero, its vacuum level, so a change of binding energy between faces includes that of their potentials, and spectra wouldn't show it as it stands. Members can differ in their site and coverage, and their own records have the known errors."], "members": [{"member": "SiH3(NMe2)", "note": "1s of N in SiH3(NMe2), bonded to 2 C and Si, and to Mo of the surface; its sort is unchecked against measurements", "r²SCAN": 398.85, "RPBE": 398.88, "PBEsol": 399.0}, {"member": "SiH3(NEt2)", "note": "1s of N in SiH3(NEt2), bonded to 2 C and Si, and to Mo of the surface; its sort is unchecked against measurements", "r²SCAN": 398.67, "RPBE": 398.71, "PBEsol": 398.83}, {"member": "SiH3(NiPr2)", "note": "1s of N in SiH3(NiPr2), bonded to 2 C and Si, and to Mo of the surface; its sort is unchecked against measurements", "r²SCAN": 398.64, "RPBE": 398.66, "PBEsol": 398.79}, {"member": "SiH3(NSi2H6)", "note": "1s of N in SiH3(NSi2H6), bonded to 3 Si, and to Mo of the surface; its own record has a doubt; its sort is unchecked against measurements", "r²SCAN": 397.37, "RPBE": 397.4, "PBEsol": 397.58}], "agreement": {"margin": 0.1, "all methods": {"on_each_member's_sign": {"agree": 4, "disagree": 0}, "on_each_pair's_order": {"agree": 5, "disagree": 0, "too_close_to_tell": 1}}, "RPBE against r²SCAN": {"on_each_member's_sign": {"agree": 4, "disagree": 0}, "on_each_pair's_order": {"agree": 5, "disagree": 0, "too_close_to_tell": 1}, "mean_difference": 0.03, "mean_absolute_difference_as_percent_of_the_mean_size": 0.0, "mean_absolute_difference_in_changes_between_members_as_percent_of_their_mean_size": 1.3}, "PBEsol against r²SCAN": {"on_each_member's_sign": {"agree": 4, "disagree": 0}, "on_each_pair's_order": {"agree": 5, "disagree": 0, "too_close_to_tell": 1}, "mean_difference": 0.167, "mean_absolute_difference_as_percent_of_the_mean_size": 0.0, "mean_absolute_difference_in_changes_between_members_as_percent_of_their_mean_size": 4.3}}}, {"quantity": "C 1s binding energy from the Fermi level, in eV", "methods_and_checks": ["Plane-wave PAW DFT in VASP 6.6.1, as the difference of total energies with and without a core hole, corrected on a surface for the hole's periodic images. Each functional takes the same structure, which r²SCAN+rVV10 in our DFT code relaxed, mostly from a learned potential's proposal. Each element's binding energies are tied to one measured line, so the functionals' agreement on their size shows little, and it's their changes between members that test them. The runs have a frozen core, and on our test molecules r²SCAN's 2p shifts of Al, Si, P and S were on average 6 to 7% larger than all-electron PySCF's, by up to 0.6 eV, and some metals' were off by as large a share or more. A small shift whose initial- and final-state parts nearly cancel can be off by a larger one. A member with unlike atoms of an element gives the sort that its note names. Unless the quantity names an element, that atom can be of another element from one member to the next, as the one that binds comes first. Outside metals each face has its own zero, its vacuum level, so a change of binding energy between faces includes that of their potentials, and spectra wouldn't show it as it stands. Members can differ in their site and coverage, and their own records have the known errors."], "members": [{"member": "SiH3(NMe2)", "note": "1s of C in SiH3(NMe2), bonded to 3 H and N; its sort is unchecked against measurements", "r²SCAN": 285.51, "RPBE": 285.48, "PBEsol": 285.42}, {"member": "SiH3(NEt2)", "note": "1s of C in SiH3(NEt2), bonded to 2 H, N and C; its sort is unchecked against measurements", "r²SCAN": 285.55, "RPBE": 285.5, "PBEsol": 285.48}, {"member": "SiH3(NiPr2)", "note": "1s of C in SiH3(NiPr2), bonded to H, N and 2 C; its sort is unchecked against measurements", "r²SCAN": 285.8, "RPBE": 285.76, "PBEsol": 285.78}], "agreement": {"margin": 0.1, "all methods": {"on_each_member's_sign": {"agree": 3, "disagree": 0}, "on_each_pair's_order": {"agree": 2, "disagree": 0, "too_close_to_tell": 1}}, "RPBE against r²SCAN": {"on_each_member's_sign": {"agree": 3, "disagree": 0}, "on_each_pair's_order": {"agree": 2, "disagree": 0, "too_close_to_tell": 1}, "mean_difference": -0.04, "mean_absolute_difference_as_percent_of_the_mean_size": 0.0, "mean_absolute_difference_in_changes_between_members_as_percent_of_their_mean_size": 6.9}, "PBEsol against r²SCAN": {"on_each_member's_sign": {"agree": 3, "disagree": 0}, "on_each_pair's_order": {"agree": 2, "disagree": 0, "too_close_to_tell": 1}, "mean_difference": -0.06, "mean_absolute_difference_as_percent_of_the_mean_size": 0.0, "mean_absolute_difference_in_changes_between_members_as_percent_of_their_mean_size": 24.1}}}, {"quantity": "shift from the substrate's own line, of a surface atom that the species has changed, in eV", "methods_and_checks": ["Plane-wave PAW DFT in VASP 6.6.1, as the difference of total energies with and without a core hole, corrected on a surface for the hole's periodic images. Each functional takes the same structure, which r²SCAN+rVV10 in our DFT code relaxed, mostly from a learned potential's proposal. Each element's binding energies are tied to one measured line, so the functionals' agreement on their size shows little, and it's their changes between members that test them. The runs have a frozen core, and on our test molecules r²SCAN's 2p shifts of Al, Si, P and S were on average 6 to 7% larger than all-electron PySCF's, by up to 0.6 eV, and some metals' were off by as large a share or more. A small shift whose initial- and final-state parts nearly cancel can be off by a larger one. A member with unlike atoms of an element gives the sort that its note names. Unless the quantity names an element, that atom can be of another element from one member to the next, as the one that binds comes first. Outside metals each face has its own zero, its vacuum level, so a change of binding energy between faces includes that of their potentials, and spectra wouldn't show it as it stands. Members can differ in their site and coverage, and their own records have the known errors."], "members": [{"member": "SiH3(NMe2)", "note": "3d5/2 of surface Mo bonded to 10 Mo, and to N of the species; its sort is unchecked against measurements", "r²SCAN": -0.05, "RPBE": -0.08, "PBEsol": -0.07}, {"member": "SiH3(NEt2)", "note": "3d5/2 of surface Mo bonded to 10 Mo, and to N of the species; its sort is unchecked against measurements", "r²SCAN": -0.06, "RPBE": -0.08, "PBEsol": -0.07}, {"member": "SiH3(NiPr2)", "note": "3d5/2 of surface Mo bonded to 10 Mo, and to N and Si of the species; its sort is unchecked against measurements", "r²SCAN": -0.05, "RPBE": -0.08, "PBEsol": -0.07}, {"member": "SiH3(NSi2H6)", "note": "3d5/2 of surface Mo bonded to 10 Mo, and to N of the species; its own record has a doubt; its sort is unchecked against measurements", "r²SCAN": -0.07, "RPBE": -0.08, "PBEsol": -0.08}], "agreement": {"margin": 0.1, "all methods": {"on_each_member's_sign": {"agree": 0, "disagree": 0, "too_close_to_tell": 4}, "on_each_pair's_order": {"agree": 0, "disagree": 0, "too_close_to_tell": 6}}, "RPBE against r²SCAN": {"on_each_member's_sign": {"agree": 0, "disagree": 0, "too_close_to_tell": 4}, "on_each_pair's_order": {"agree": 0, "disagree": 0, "too_close_to_tell": 6}, "mean_difference": -0.0225, "mean_absolute_difference_as_percent_of_the_mean_size": null, "mean_absolute_difference_in_changes_between_members_as_percent_of_their_mean_size": null}, "PBEsol against r²SCAN": {"on_each_member's_sign": {"agree": 0, "disagree": 0, "too_close_to_tell": 4}, "on_each_pair's_order": {"agree": 0, "disagree": 0, "too_close_to_tell": 6}, "mean_difference": -0.015, "mean_absolute_difference_as_percent_of_the_mean_size": null, "mean_absolute_difference_in_changes_between_members_as_percent_of_their_mean_size": null}}}]}